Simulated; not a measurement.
{"formula": "Nd2(XeF2)5(AsF6)6", "space_group": "C2/m", "property": "Bader charges", "method": {"name": "r²SCAN+rVV10, with Bader's analysis of the density", "program": "our DFT code", "known_error": "In our tests on ten compounds of lanthanides with 4f in the core, our DFT code's charge on the lanthanide was 0.03 to 0.08 e higher than VASP's, and no other element's differed by more."}, "notes": ["Sites are numbered by element in the order of the structure's list, and are given only where an element's atoms differ by 0.05 e or more.", "A Bader charge is not an oxidation state: in a salt it's usually smaller, and in an alloy it also counts how the atoms share the space.", "Our own script averages the atoms' charges, and gives any maximum of the density on a bond between two like atoms of a non-metal or metalloid to those atoms.", "The values leave out spin–orbit coupling.", "The remaining notes are on the crystal's structure and ground state.", "Nd is calculated as trivalent, with its 4f electrons held in the core, so their moment and levels are left out. Its PAW file is pslibrary's, regenerated with an added f projector that was set by agreement with VASP.", "The gap in r²SCAN+rVV10 is usually too narrow, but the 4f levels that are left out, above all Pr's and Tb's, can really lie inside a wide gap, and make the real one narrower still.", "With spin–orbit coupling a gap in r²SCAN+rVV10 is usually too narrow, so it needn't be nearer the real one than the gap without.", "The ground state's values with spin–orbit coupling are our DFT code's without it, plus the changes that VASP finds in r²SCAN, since our DFT code can't add it with our PAW files that hold 4f electrons in the core."], "caution": "The crystal's structure or ground state is in some doubt; see the notes after the results.", "values": {"mean_charges_e": {"Nd": 2.5, "As": 3.27, "Xe": 1.32, "F": -0.68}, "charges_of_unlike_sites_e": {"Xe1": 1.36, "Xe2": 1.31, "Xe3": 1.3, "F1": -0.64, "F2": -0.57, "F3": -0.67, "F4": -0.67, "F5": -0.57, "F6": -0.67, "F7": -0.68, "F8": -0.68, "F9": -0.67, "F10": -0.67, "F11": -0.68, "F12": -0.68, "F13": -0.73, "F14": -0.72, "F15": -0.69, "F16": -0.72, "F17": -0.68}, "mean_basin_volumes_Å3": {"Nd": 14.9, "As": 5.0, "Xe": 32.3, "F": 14.8}}, "structure": {"cell": {"a": 34.478, "b": 5.804, "c": 9.942, "beta": 103.99}, "sites": [["Nd", "4i", 0.1179, 0, 0.3013], ["As", "4i", 0.3223, 0, 0.4415], ["As", "4i", 0.3679, 0, 0.9723], ["As", "4i", 0.4657, 0, 0.6741], ["Xe", "2a", 0, 0, 0], ["Xe", "4i", 0.0922, 0, 0.7049], ["Xe", "4i", 0.2247, 0, 0.1286], ["F", "4i", 0.0533, 0, 0.1377], ["F", "4i", 0.0717, 0, 0.8715], ["F", "4i", 0.1173, 0, 0.5346], ["F", "4i", 0.1771, 0, 0.2248], ["F", "4i", 0.2685, 0, 0.035], ["F", "4i", 0.2765, 0, 0.4795], ["F", "4i", 0.3246, 0, 0.8427], ["F", "4i", 0.3703, 0, 0.4199], ["F", "4i", 0.4132, 0, 0.0903], ["F", "4i", 0.4593, 0, 0.4984], ["F", "4i", 0.4662, 0, 0.8481], ["F", "8j", 0.0002, 0.282, 0.698], ["F", "8j", 0.0738, 0.2897, 0.3506], ["F", "8j", 0.1125, 0.2902, 0.126], ["F", "8j", 0.1498, 0.2831, 0.9417], ["F", "8j", 0.1619, 0.2905, 0.4221], ["F", "8j", 0.1914, 0.2831, 0.6775]], "relaxed_in": "r²SCAN+rVV10", "starting_structure": "a measured one from the Crystallography Open Database"}, "ground_state": {"method": "r²SCAN+rVV10", "program": "our DFT code", "energy_above_hull_meV_per_atom": 0, "magnetic_order_without_4f_moments": "none"}, "notes_on_the_results": {"notes": ["The basins leave out 7% of the cell, where the density is under 0.001 electrons per bohr³.", "The remaining notes are on the crystal's structure and ground state.", "The ground state's band edges weren't searched for again with spin–orbit coupling, so its gap with that may be too wide."]}, "run_times": {"this_property": ["Our DFT code, r²SCAN+rVV10 single point with Bader charges (59 atoms, 48 k-points): 72 s on 16 vCPUs (AMD EPYC)."]}}